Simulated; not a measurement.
{"formula": "Sc3Au4Zn2", "space_group": "Amm2", "property": "orbital make-up of the electronic states", "method": {"name": "r²SCAN, with Löwdin's projections of the states", "program": "our DFT code", "known_error": "In our tests on 61 crystals, our DFT code and VASP agreed within 0.05 eV on a centre and 1 point on a share nine times in ten, but another choice of orbitals often changes a share by 10 to 60% of itself, and typically moves a centre by 0.1 eV, or by 0.3 for an early metal's d and 0.7 for a metal's p."}, "notes": ["Our DFT code projects the states on free atoms' orbitals, made orthogonal by Löwdin's method, and our own script averages over energy, so counts and shares are approximate.", "A shell's centre is the mean energy of the middle 80% of its filled states, over all its element's atoms, and its marks are the means around their 10% and 90% points. Its count includes its share of the bonds, so a formally empty shell has one too.", "In our tests against measurement (in arXiv:1505.05245 and arXiv:2007.11150), r²SCAN put the d states of Zn and Cd 1.6 to 3.2 eV too high.", "Energies are from the Fermi level, and states are counted down to −12 eV, or −17 for Sc 3d and Zn 3d. A shell may have gaps between its marks, so its centre is a mean and needn't be a level. Weight in a distant band can pull a mark far out, and the centre too.", "Densities of states are of both spins, and are converged to about 5%, except beside narrow peaks and in dips. Those at the Fermi level are averaged over about 0.1 eV, so beside a steep edge they take in its tail.", "The rest of the states lies in shells that aren't named, such as most elements' outer s, or in no orbital, as between the atoms. Most metals' empty p shells aren't projected on, so their neighbours' counts and shares take in part of that weight.", "The d shell of Sc is wide enough to take in part of the neighbours' states, so its weight in the filled states and at the Fermi level can be too high.", "These states are calculated without spin–orbit coupling, which would split Au 5d."], "structure": {"cell": {"a": 3.441, "b": 12.7, "c": 7.566}, "sites": [["Sc", "2a", 0, 0, 0], ["Sc", "4d", 0, 0.1853, 0.3848], ["Au", "2a", 0, 0, 0.6151], ["Au", "2b", 0.5, 0, 0.3071], ["Au", "4e", 0.5, 0.1764, 0.0756], ["Zn", "4e", 0.5, 0.1379, 0.7325]], "relaxed_in": "r²SCAN", "starting_structure": "a calculated one, made by putting other elements into a structure from the Materials Project or the Crystallography Open Database and relaxing it with the learned potential PET-OMat"}, "values": {"filled_shells": {"Sc 3d": {"electrons_per_atom": 1.9, "centre_eV": -2.25, "lower_mark_eV": -6.1, "upper_mark_eV": -0.2}, "Au 5d": {"electrons_per_atom": 9.6, "centre_eV": -5.16, "lower_mark_eV": -6.4, "upper_mark_eV": -3.8}, "Zn 3d": {"electrons_per_atom": 10.0, "centre_eV": -7.37, "lower_mark_eV": -7.6, "upper_mark_eV": -6.4}}, "states_at_the_fermi_level_per_eV_per_atom": 0.69, "mean_states_per_eV_per_atom_in_ranges_from_the_fermi_level": {"−1.5 to 0 eV": 0.46, "−0.3 to 0 eV": 0.71, "0 to 0.3 eV": 0.63, "0 to 1.5 eV": 0.55}, "shares_at_the_fermi_level_percent": {"Sc 3d": 59, "Au 5d": 4, "the rest": 37}, "states_at_the_fermi_level_per_eV_per_atom_of_its_element": {"Sc 3d": 1.21, "Au 5d": 0.062, "Zn 3d": 0.009}}, "ground_state": {"method": "r²SCAN", "program": "our DFT code", "energy_above_hull_meV_per_atom": 30, "magnetic_order": "none"}, "notes_on_the_results": {"notes": ["Within 1.5 eV of the Fermi level the density of states, per eV and atom and averaged over about 0.1 eV, is highest (0.90) at +1.10 eV. It stays above half of that from +0.93 to +1.28 eV. Within 1.5 eV of the Fermi level it is lowest (0.25) at −1.40 eV."]}, "run_times": {"this_property": ["Our DFT code, r²SCAN single point with density of states (9 atoms, 360 k-points, 1,900-point k-mesh for the density of states): 45 s on 16 vCPUs (AMD EPYC)."]}}